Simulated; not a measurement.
{"film": "amorphous In–Ga–Zn oxide (In:Ga:Zn = 10:1:1)", "defect": "a proton", "series": "Protons in whole cells of amorphous In–Ga–Zn oxides, from film to film", "method": "Plane-wave PAW DFT in our DFT code, at the one k-point (¼, ¼, ¼) and at the film's own fixed lattice. r²SCAN found the structures, with the middle of a smooth cutoff at 330 eV in the searches and then at 540 eV. HSE06, DD-PBE0 and HISS are single points at those structures, at 510 eV. DD-PBE0 has 1/ε∞ = 0.25 of exact exchange, by the film's calculated ε∞, and HISS is a double range-separated hybrid. An even number of electrons was relaxed without spin, and then tested for a lower magnetic state in r²SCAN, but not in the hybrids. \"HSE06, relaxed\" has each structure converged again in HSE06. The search alone was at the k-point (½, ½, ½). A site is named by the metals about its O in the perfect film. The proton was relaxed from three starts on every O, and from more on the lower ones, with no anneal of the film. The hydride was relaxed in holes throughout the cell, and again about the lowest. A minimum or a hop wasn't kept if its atoms that move over 0.5 Å are 20 or more, and form a chain across the cell, and so join their own images. A glass can relax for good when it's disturbed. So at low or limiting minima the defect was undone and the film relaxed, and any gain of over 0.05 eV was added back there, and at each minimum that is nearer to that film than to the first. That test can miss a gain, so a low site may still owe some of its depth to one. It can also find a gain that a form hadn't taken, which puts that form too high. At −1, H was also searched throughout the cell as a hydroxyl beside two electrons that metals trap, mostly by drawing two metals together as the O between them made way. That search was at (¼, ¼, ¼), and passed over any form whose undoing left the glass itself lower. Each such form has its own correction for images. It had no hops, so how fast it arises is unknown. Hops between those minima were then tried in rounds, the likeliest to carry the flow first, by nudged elastic bands or from guessed saddles, and each saddle was converged and relaxed down both sides. It gets the lesser of their gains, and lies no lower than either. A converged elastic band also joins its own ends, at its top, and a low one that failed to was run longer, with twice the images. A band can step over a narrow saddle or a gain, or pass through a minimum or a hop that spans the cell, and so may join its ends too low. The search paired only minima whose O lie within 3.5 Å in the perfect film, and tried at most two hops between two O. But the film can shift two O together, so a last stage also allowed pairs whose O lie further apart, and any hop that was guessed to be low. It tried those that were likely to lower the way across, in up to six rounds. The long-range barrier is the top of the lowest way that was found from a site to its own periodic image, over the cell's lowest site, without the zero-point energy. The diffusivity D is that of one defect in equilibrium on the whole periodic network, as the mean of three axes. The search aims at the lowest way in any direction, so D is often that of one channel, which repeats from cell to cell. Rates are from harmonic transition-state theory with quantum modes and no thermal expansion, times Skodje and Truhlar's tunnelling factor for a parabolic barrier. A prefactor is one saddle's rate divided by exp(−barrier/kT), so it includes the zero-point energy, which the barrier leaves out. Every method's rate has r²SCAN's prefactor, in which any other mode within 15 cm⁻¹ of zero counts as 15. The modes are the whole cell's, at the search's settings. A site's share of the time includes its vibrations' free energy, and a rate from the lowest site counts only for that site's share. Only the sites and saddles that matter most were converged at 540 eV, and have their own hybrids and modes. The rest keep the search's energies, moved as those moved on average, though a hybrid can reorder them by a few tenths of an eV. A linear fit of ours, of the hybrids' energies to interatomic distances, then picked any further minima of charge +1 that a hybrid might put under the lowest, and up to three of those were converged too. One was passed over if it lay in another relaxed film, or if its own or a neighbour's undoing showed a gain in r²SCAN, or by that fit one of over half its depth in a hybrid. No value is the fit's. It also picked saddles to converge, where their assumed heights made a hybrid's way across seem too low or too high. A step's free energy is never taken as lower than that of either end. Where unconverged minima more than halved D in that way, the weightiest were converged too. A missed hop would make D too low, and a missed deeper site too high. A real film also has rarer and deeper sites than one cell, and other defects that trap, so fewer defects should move more slowly there. A formation energy has the Fermi level at the same method's conduction edge, with the atoms at rest, counts O from ½O₂ and H from ½H₂, and has Kumagai and Oba's correction for a charge's images, as the mean over the cell's converged structures at that charge. The level is the Fermi level at which the lowest forms that were found at the two charges tie, wherever they lie in the cell. It's counted from that edge, so one in the gap is negative. D at the edge is for the Fermi level at the conduction edge, if the proton freely becomes the cell's lowest hydride or, where that was searched, its lowest hydroxyl beside two trapped electrons, which are assumed not to move. It counts H's own three modes in each. A hydride can in fact hop, which may raise it by several decades where the (+1/−1) level is in the gap, while a lower form at −1 would lower it. In, Ga and Zn count as bonded to O within 2.65, 2.35 and 2.5 Å, and to H within 2.45, 2.2 and 2.25. A bond to O is broken or made if it passes that by 0.15 Å on both sides.", "film's_making": "The film is modelled by 7 cubic, periodic and stoichiometric cells of 177 atoms, with no surface and no hydrogen of their own. A learned potential cooled each from a melt, at 30 K/ps from 1,900 to 700 K, at no pressure. Most compositions were cooled more slowly, but those like this one then tend to crystallise. 1 more of this film's cells was dropped for beginning to crystallise. r²SCAN relaxed the cells to zero pressure, though a cube keeps a shear stress of about 1 GPa, and aged them: it put a vacancy (neutral, and +2) or a proton at each O, or a hydride beside each metal atom, relaxed, undid that and relaxed again, and kept any form that was over 0.04 eV lower with no O–O or metal–metal bond. A wider search can still find lower ones. A sputtered or ALD film isn't made so, and its structure may differ.", "known_errors": "In six cells of different compositions, r²SCAN's search went on with more starts at every O and about 70% more hops, but within its limits on which minima it pairs. That moved the barrier by at most 0.04 eV (3%), and D at 300 °C by at most 0.4 of a decade. An anneal by a learned potential, of 32 ps at up to 900 K, then led to a deeper site in two, by 0.12 and 0.18 eV (9 and 15% of the barrier, and about a decade in D), or in all six, by up to 0.5, if changes that span the cell count. In 14 cells the lowest site and the two weightiest saddles were converged again in a cell eight times as large, in r²SCAN at the lower cutoff and with no new search. The heights of 27 saddles moved by 0.12 eV (root mean square; 9% of the mean barrier), and by up to 0.3, while 1 didn't converge. None of those cells was of lowered density. Some of a site's depth in a hybrid may be a gain of the film's that r²SCAN lacks. The remaining tests were of single hops in such films. At the full cutoff and with opposite finite differences, 12 hops' r²SCAN prefactors moved by 0.08 of a decade (root mean square; 20%), but the harmonic approximation itself wasn't tested. At the same structures, 31 r²SCAN barriers differed in VASP by 0.05 eV (root mean square; 6%). Against the RPA at the same structures, 36 barriers of defects with H were on average 12% lower in r²SCAN, and 7 to 8% in HSE06 and DD-PBE0, while HISS's scattered by 12%. For 24 of bare vacancies, the root mean square difference was 5% in HSE06 and DD-PBE0, 10% in r²SCAN and 14% in HISS.", "lab_check": "For H⁺ in crystalline In₂O₃, HSE06's diffusivity at 450 °C was 6 times the measured one, within our bar of 30 times, but its activation energy was 44% (0.21 eV) too high, which misses our bar of 25%. In amorphous InGaZnO₄, HSE06's diffusivity (a geometric mean of eight cells) was off from four measured ones by a factor of 12 (from the logarithms' root mean square), within the bar of 30, being about 12 times too low at 100 °C and 19 times too high at 400. Its activation energy was 54% (0.44 eV) over the slope through those four, which misses the bar of 25%, and the other methods' were 46 to 68% over. The search was widened after the first comparison, in which HSE06 had a factor of 14 and 61%. The four are from one study, by way of a later paper's figure, of films rich in H whose ratio we took to be 1:1:1, and don't lie on one line: deuterium's slope up to 200 °C is 0.89 eV, and H's from 300 °C is 1.29. In crystalline ZnO, where we set no bar as measured slopes disagree, HSE06's diffusivity at 300 °C was about 85 times two measured ones, which traps may lower. Models of films' anneals and transistors' drift that were built on like calculations have missed their tests against measurements.", "cell": {"name": "cell 5", "atoms": "In60 Ga6 Zn6 O105", "side_Å": 13.35, "film's_density_g/cm³": 6.57, "defects_per_cm³": "4e+20"}, "search": "468 relaxations and 380 tried hops (20 of them in the last stage) gave 360 minima and 278 saddles that were kept. Of those, 6 sites and 18 tops were converged at 540 eV and kept, which in r²SCAN at 300 °C have 95% of the defect's time and 69% of the resistance. The main ones are given.", "lowest_sites": [{"site": "O 108 (In2Zn)", "hydrogen": [{"nearest_O_Å": 0.997, "next_O_Å": 1.51, "between_those_O_Å": 2.46, "nearest_O's_metals": "Zn at 1.93 Å (5 O), In at 2.08 Å (6 O)", "Bader_charge_e": 0.64}], "film's_change": {"furthest_move": "O by 1.20 Å", "move_over_0.5_Å": "3 O and 1 In", "bonds_broken": "3 In–O", "bonds_made": "2 In–O"}, "over_the_lowest_eV": {"r²SCAN": 0.0, "HSE06": 0.0, "DD-PBE0": 0.0, "HISS": 0.0, "HSE06, relaxed": 0.0}, "share_of_the_defect's_time_in_r²SCAN": {"100 °C": "38%", "400 °C": "20%"}}, {"site": "O 108 (In2Zn)", "hydrogen": [{"nearest_O_Å": 0.997, "next_O_Å": 1.51, "between_those_O_Å": 2.5, "nearest_O's_metals": "Zn at 1.92 Å (5 O), In at 2.06 Å (6 O)", "Bader_charge_e": 0.64}], "film's_change": {"furthest_move": "O by 1.22 Å", "move_over_0.5_Å": "4 O and 1 In", "bonds_broken": "3 In–O", "bonds_made": "2 In–O"}, "over_the_lowest_eV": {"r²SCAN": 0.02, "HSE06": 0.06, "DD-PBE0": 0.06, "HISS": 0.1, "HSE06, relaxed": 0.03}, "share_of_the_defect's_time_in_r²SCAN": {"100 °C": "52%", "400 °C": "31%"}}], "lowest_way_across_in_r²SCAN": {"steps": 39, "sites": "O 142 (In3), O 125 (In4), O 111 (In3Zn), O 141 (In3), O 153 (In4), O 100 (In3Zn), O 99 (In2Ga), O 93 (In3Zn), O 167 (In3Zn), O 87 (InZn3), O 106 (In2Zn), O 143 (In3Zn), O 112 (In2Zn), O 89 (In4), O 147 (In4), O 142 (In3)"}, "limiting_steps": [{"step": "the proton turns on its O", "top": "a saddle", "sites": ["In3"], "H_moves_Å": 2.36, "film's_change": {"furthest_move": "O by 0.43 Å"}, "hydrogen": [{"nearest_O_Å": 0.963, "next_O_Å": 2.33, "between_those_O_Å": 3.12, "nearest_O's_metals": "In at 2.12 Å (5 O), In at 2.15 Å (5 O)", "Bader_charge_e": 0.56}], "atoms_within_3.5_Å_of_the_moving_H_xyz": "H 0.00 0.00 0.00; O -0.91 -0.30 0.12; O 1.13 1.89 -0.75; In 0.50 1.96 1.20; O 1.36 -2.02 0.07; In -0.67 -2.31 -0.62; O 1.16 0.30 2.28; Ga 2.09 -1.05 1.46; In -2.32 0.10 1.65; O -1.54 2.08 1.61; O 0.49 -0.99 -2.85; In -1.37 0.09 -2.91; O -2.14 -1.52 -1.86; O -1.97 1.84 -1.91; O 3.35 -0.11 0.41; Zn 2.93 -1.43 -1.11", "imaginary_wavenumber_cm⁻¹": 416, "over_the_lowest_site_eV": {"r²SCAN": 1.17, "HSE06": 1.29, "DD-PBE0": 1.29, "HISS": 1.38, "HSE06, relaxed": 1.3}, "prefactor_from_r²SCAN's_lowest_site_THz": {"100 °C": 120.0, "200 °C": 110.0, "300 °C": 110.0, "400 °C": 110.0}, "share_of_the_network's_resistance_in_r²SCAN": {"100 °C": "55%", "400 °C": "30%"}, "sets_the_barrier_in": ["r²SCAN"]}, {"step": "the proton turns on its O", "top": "a saddle", "sites": ["InZn3"], "H_moves_Å": 1.63, "film's_change": {"furthest_move": "O by 1.09 Å", "move_over_0.5_Å": "2 O", "bonds_broken": "2 In–O", "bonds_made": "1 In–O and 1 Zn–O"}, "hydrogen": [{"nearest_O_Å": 0.985, "next_O_Å": 1.82, "between_those_O_Å": 2.61, "nearest_O's_metals": "Zn at 1.99 Å (4 O), Zn at 2.00 Å (4 O), Zn at 2.32 Å (4 O)", "Bader_charge_e": 0.59}], "atoms_within_3.5_Å_of_the_moving_H_xyz": "H 0.00 0.00 0.00; O 0.41 -0.25 -0.86; O -1.32 -0.70 1.05; Zn -0.95 -1.72 -0.69; Zn -0.17 1.47 -1.68; O -0.84 2.16 0.22; In 2.24 0.04 1.18; In -2.26 1.14 1.45; Zn 2.10 -0.18 -2.44; O 2.14 2.32 0.72; O 3.14 0.03 -0.84; O 2.11 -2.12 1.39; O 1.45 0.83 2.94; O 1.60 1.84 -2.40; In 0.49 2.81 1.94; O -2.59 -1.48 -1.75; O -2.01 1.71 -2.30", "imaginary_wavenumber_cm⁻¹": 107, "over_the_lowest_site_eV": {"r²SCAN": 1.19, "HSE06": 1.37, "DD-PBE0": 1.37, "HISS": 1.49, "HSE06, relaxed": 1.37}, "prefactor_from_r²SCAN's_lowest_site_THz": {"100 °C": 350.0, "200 °C": 300.0, "300 °C": 280.0, "400 °C": 270.0}, "share_of_the_network's_resistance_in_r²SCAN": {"100 °C": "7%", "400 °C": "6%"}}, {"step": "the proton moves to another O", "top": "a saddle", "sites": ["In3Zn", "In2Ga"], "H_moves_Å": 2.26, "film's_change": {"furthest_move": "Ga by 0.20 Å"}, "hydrogen": [{"nearest_O_Å": 1.157, "next_O_Å": 1.34, "between_those_O_Å": 2.49, "nearest_O's_metals": "Ga at 1.88 Å (4 O), In at 2.32 Å (6 O), In at 2.44 Å (6 O)", "Bader_charge_e": 0.61}], "atoms_within_3.5_Å_of_the_moving_H_xyz": "H 0.00 0.00 0.00; O 1.04 -0.43 -0.25; O -1.17 0.63 0.15; Ga 1.83 1.22 -0.63; In -0.11 -1.73 -1.79; O -0.99 -2.34 0.13; Zn -2.40 -0.80 0.61; In -0.55 2.22 1.42; O 0.91 2.68 0.02; O 1.61 1.29 -2.43; O 0.63 1.25 3.01; O -1.63 -0.89 -2.91", "imaginary_wavenumber_cm⁻¹": 799, "over_the_lowest_site_eV": {"r²SCAN": 1.14, "HSE06": 1.36, "DD-PBE0": 1.37, "HISS": 1.58, "HSE06, relaxed": 1.38}, "prefactor_from_r²SCAN's_lowest_site_THz": {"100 °C": 1200.0, "200 °C": 520.0, "300 °C": 310.0, "400 °C": 230.0}, "share_of_the_network's_resistance_in_r²SCAN": {"100 °C": "2%", "400 °C": "7%"}}, {"step": "the film rearranges about the defect", "top": "a saddle", "sites": ["In3"], "H_moves_Å": 0.7, "film's_change": {"furthest_move": "In by 1.16 Å", "move_over_0.5_Å": "3 In, 6 O and 1 Ga", "bonds_broken": "2 In–O", "bonds_made": "5 In–O"}, "hydrogen": [{"nearest_O_Å": 0.991, "next_O_Å": 1.85, "between_those_O_Å": 2.71, "nearest_O's_metals": "In at 2.07 Å (5 O), In at 2.21 Å (6 O), In at 2.37 Å (5 O)", "Bader_charge_e": 0.61}], "atoms_within_3.5_Å_of_the_moving_H_xyz": "H 0.00 0.00 0.00; O -0.12 0.32 -0.93; O -0.87 -0.12 1.63; O 1.80 1.05 0.72; In -2.12 0.78 -0.67; In 0.85 2.45 -0.55; Ga 2.65 -0.30 -0.19; In -0.02 -1.42 -2.29; O -0.68 -2.65 -0.63; O 1.98 -1.33 -1.56; In 0.90 1.10 2.61; O -1.21 2.75 -0.18; In -2.15 -1.92 0.97", "imaginary_wavenumber_cm⁻¹": 86, "over_the_lowest_site_eV": {"r²SCAN": 1.09, "HSE06": 1.39, "DD-PBE0": 1.39, "HISS": 1.72, "HSE06, relaxed": 1.39}, "prefactor_from_r²SCAN's_lowest_site_THz": {"100 °C": 310.0, "200 °C": 250.0, "300 °C": 230.0, "400 °C": 210.0}, "share_of_the_network's_resistance_in_r²SCAN": {"100 °C": "1%", "400 °C": "2%"}, "sets_the_barrier_in": ["HSE06", "DD-PBE0"]}, {"step": "the proton moves to another O", "top": "a saddle", "sites": ["In4", "In3"], "H_moves_Å": 1.5, "film's_change": {"furthest_move": "In by 0.57 Å", "move_over_0.5_Å": "1 In", "bonds_made": "1 In–O"}, "hydrogen": [{"nearest_O_Å": 1.242, "next_O_Å": 1.25, "between_those_O_Å": 2.4, "nearest_O's_metals": "In at 2.08 Å (5 O), In at 2.17 Å (5 O), In at 2.30 Å (5 O)", "Bader_charge_e": 0.6}], "atoms_within_3.5_Å_of_the_moving_H_xyz": "H 0.00 0.00 0.00; O 0.13 0.35 -1.19; O -0.70 -0.07 1.03; In -1.81 0.91 -0.70; O 2.15 1.08 0.40; In -1.96 -1.92 0.57; In 1.15 2.39 -0.92; O -0.38 -2.65 -0.98; In 0.25 -1.33 -2.56; Ga 2.94 -0.27 -0.57; O -0.88 2.86 -0.50; In 1.50 1.28 2.34; O 2.29 -1.25 -1.97; O -3.26 -0.50 -0.38; In -1.32 -0.60 3.13", "imaginary_wavenumber_cm⁻¹": 1253, "over_the_lowest_site_eV": {"r²SCAN": 1.19, "HSE06": 1.42, "DD-PBE0": 1.43, "HISS": 1.71, "HSE06, relaxed": 1.41}, "prefactor_from_r²SCAN's_lowest_site_THz": {"100 °C": 6100.0, "200 °C": 1600.0, "300 °C": 750.0, "400 °C": 480.0}, "share_of_the_network's_resistance_in_r²SCAN": {"100 °C": "0%", "400 °C": "1%"}, "sets_the_barrier_in": ["HISS", "HSE06, relaxed"]}], "long-range_barrier_eV": {"r²SCAN": 1.17, "HSE06": 1.39, "DD-PBE0": 1.39, "HISS": 1.71, "HSE06, relaxed": 1.42}, "its_range_across_methods": {"eV": 0.54, "percent_of_their_mean": 38}, "that_barrier_plus_the_lowest_site's_formation_energy_eV": {"r²SCAN": -0.53, "HSE06": -0.39, "DD-PBE0": -0.09, "HISS": 0.11, "HSE06, relaxed": -0.32}, "level_(+1/−1)_between_the_lowest_forms,_with_H⁻_alone_at_−1,_from_the_conduction_edge_eV": {"r²SCAN": 1.44, "HSE06": 1.4, "DD-PBE0": 1.09, "HISS": 1.05, "HSE06, relaxed": 1.36}, "that_level_with_the_lower_of_H⁻_and_a_hydroxyl_beside_two_trapped_electrons_eV": {"r²SCAN": 1.1, "HSE06": 1.04, "DD-PBE0": 0.73, "HISS": 0.78, "HSE06, relaxed": 1.0}, "methods_agree_on_that_one's_sign": true, "diffusivity": {"100 °C": {"log10_of_D_in_cm²/s": {"r²SCAN": -16.3, "HSE06": -18.5, "DD-PBE0": -18.5, "HISS": -22.0, "HSE06, relaxed": -18.6}, "range_in_decades": 5.7, "log10_of_D_at_the_edge": "the same", "proton's_over_deuteron's_in_r²SCAN": 1.2}, "200 °C": {"log10_of_D_in_cm²/s": {"r²SCAN": -13.1, "HSE06": -14.8, "DD-PBE0": -14.8, "HISS": -17.5, "HSE06, relaxed": -14.9}, "range_in_decades": 4.3, "log10_of_D_at_the_edge": "the same", "proton's_over_deuteron's_in_r²SCAN": 1.2}, "300 °C": {"log10_of_D_in_cm²/s": {"r²SCAN": -11.1, "HSE06": -12.4, "DD-PBE0": -12.4, "HISS": -14.5, "HSE06, relaxed": -12.5}, "range_in_decades": 3.4, "log10_of_D_at_the_edge": "the same", "proton's_over_deuteron's_in_r²SCAN": 1.2}, "400 °C": {"log10_of_D_in_cm²/s": {"r²SCAN": -9.7, "HSE06": -10.7, "DD-PBE0": -10.8, "HISS": -12.5, "HSE06, relaxed": -10.8}, "range_in_decades": 2.8, "log10_of_D_at_the_edge": "the same", "proton's_over_deuteron's_in_r²SCAN": 1.2}}, "Arrhenius_fit_of_D": {"activation_energy_eV": {"r²SCAN": 1.09, "HSE06": 1.28, "DD-PBE0": 1.28, "HISS": 1.58, "HSE06, relaxed": 1.29}, "log10_of_D0_in_cm²/s": {"r²SCAN": -1.5, "HSE06": -1.1, "DD-PBE0": -1.1, "HISS": -0.7, "HSE06, relaxed": -1.1}}, "notes": ["The defect was undone at 75 minima of charge +1, and the film gained under 0.05 eV at each.", "At 2 of these sites and saddles the modes failed, or didn't suit a minimum or a saddle, so the others' stand in.", "At 2 of the converged sites and tops the run in relaxed HSE06 failed or moved away, so the HSE06 single point stands in, plus the others' mean change on relaxing."], "run_times": ["rough r²SCAN relaxations of a search, in our DFT code, 48 runs (177 atoms): 46 to 268 s each on 4 vCPUs (AMD EPYC, Intel Xeon).", "rough r²SCAN searches for saddles, from guesses or nudged elastic bands, with their descents, in our DFT code, 120 runs (178 atoms): 429 to 4,790 s each on 4 vCPUs (AMD EPYC, Intel Xeon).", "rough r²SCAN searches for saddles, from guesses or nudged elastic bands, with their descents, in our DFT code, 20 runs (178 atoms): 72 to 397 s each on 8 vCPUs (AMD EPYC, Intel Xeon).", "rough r²SCAN nudged elastic bands with twice the images, and their saddles and descents, in our DFT code (178 atoms): 902 s on 8 vCPUs (Intel Xeon).", "rough r²SCAN relaxations of a search, in our DFT code, 33 runs (177 atoms): 32 to 292 s each on 8 vCPUs (AMD EPYC, Intel Xeon).", "r²SCAN relaxation and single point, in our DFT code, 9 runs (178 atoms): 12 to 19 s each on one H200.", "single points in HSE06, DD-PBE0, HISS, with the search for lower states, in our DFT code, 17 runs (178 atoms): 39 to 49 s each on one H200.", "HSE06 relaxation and single point, in our DFT code, 9 runs (178 atoms): 22 to 32 s each on one H200.", "the whole cell's rough r²SCAN force constants, by finite differences, in our DFT code, 14 runs (178 atoms): 135 to 156 s each on one H200.", "r²SCAN saddle search and single point, in our DFT code, 8 runs (178 atoms): 14 to 20 s each on one H200.", "HSE06 saddle search and single point, in our DFT code, 8 runs (178 atoms): 30 to 48 s each on one H200.", "the molecule H₂ in each method, in our DFT code (2 atoms): 65 s on one H200.", "r²SCAN saddle search and single point, in our DFT code, 7 runs (178 atoms): 282 to 574 s each on 8 vCPUs (AMD EPYC, Intel Xeon).", "single points in HSE06, DD-PBE0, HISS, with the search for lower states, in our DFT code, 7 runs (178 atoms): 41 to 67 s each on one H100.", "HSE06 saddle search and single point, in our DFT code, 7 runs (178 atoms): 34 to 43 s each on one H100.", "the whole cell's rough r²SCAN force constants, by finite differences, in our DFT code, 7 runs (178 atoms): 159 to 258 s each on one H100."]}